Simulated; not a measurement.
{"formula": "Mg2SeS", "space_group": "R-3m", "property": "point defect", "of": {"defect": "Se vacancy"}, "method": {"name": "r²SCAN supercell at one k-point, searched from several starting structures in PBEsol, corrected for its size, and set against HSE06's band edges", "program": "VASP 6.6.1, with our DFT code for the band edges and the permittivity, and pydefect 0.10.1 for the correction", "known_error": "Seven anion vacancies' levels were 0.6 eV from measured ones on average; formation energies were 0.5 eV off for Schottky and Frenkel pairs, nearly all in halides, and a like calculation of neutral oxygen vacancies was 0.8 eV off."}, "notes": ["Charges from +2 to 0 were calculated, in a supercell of 48 atoms whose images lie 10.0 Å apart. There, at one mean-value k-point, away from Γ, VASP relaxed seven defect structures with PBEsol, and then, with r²SCAN, the best at each charge that the defect held. A relaxation stops, often at its first step in the second functional, once it is predicted to gain under 4 meV more in the first or 8 meV in the second, and that gain is counted. One that runs out of steps may have up to 50 meV left. The size correction (after Kumagai and Oba) uses a static permittivity of 15.9 to 16.1 by axis.", "Aligned by the mean electrostatic potential, HSE06's valence-band top lies 0.35 eV below r²SCAN's, and its conduction-band bottom 0.08 eV below r²SCAN's, whose gap is 2.62 eV with the supercell's settings. Unless it is said below, a deep level stays put while those edges move, so its depth changes by that edge's shift.", "The remaining notes are on the crystal's structure and ground state.", "The gap in r²SCAN is typically 20 to 30% too narrow, by our tests."], "caution": "Some of these results are doubtful; see the notes after them.", "values": {"host_band_gap_eV": 2.89, "stable_charges": [2, 1, 0], "further_charges_may_be_stable": true, "transition_levels": [{"charges": "+2/+1", "above_valence_band_eV": 2.05, "below_conduction_band_eV": 0.85}, {"charges": "+1/0", "above_valence_band_eV": 2.27, "below_conduction_band_eV": 0.62}], "formation_energy_with_fermi_level_at_valence_band_top_eV": {"+2": -2.68, "+1": -0.64, "0": 1.63}, "formation_energy_with_fermi_level_in_mid_gap_eV": 0.21, "growth_for_these_energies": {"favours_the_defect": "most", "chemical_potentials_from_elements_at_0_K_eV": {"Se": -2.95}, "in_equilibrium_with": ["the phases into which the crystal would decompose, in its place", "elemental Mg", "solid MgSe from the Materials Project"]}, "opposite_growth": {"chemical_potentials_from_elements_at_0_K_eV": {"Se": -0.03}, "in_equilibrium_with": ["the phases into which the crystal would decompose, in its place", "solid MgSe from the Materials Project", "solid MgSe₂ from the Materials Project"], "adds_to_formation_energy_eV": 2.91}, "unpaired_electrons": {"+2": 0, "+1": 1, "0": 0}, "capture_of_a_carrier": {"charge_before": 1, "captures": "hole", "zero_phonon_line_eV": 2.05, "relaxation_energy_eV": 0.87, "mean_phonon_energy_meV": 31, "huang_rhys_factor": 27.6, "classical_barrier_to_nonradiative_capture_eV": 0.4, "emission_peak_if_radiative_eV": 1.18, "emission_width_at_300_K_eV": 0.53}}, "structure": {"cell": {"a": 3.775, "c": 18.497}, "sites": [["Mg", "6c", 0, 0, 0.2469], ["Se", "3a", 0, 0, 0], ["S", "3b", 0, 0, 0.5]], "relaxed_in": "r²SCAN", "starting_structure": "a calculated one from the Alexandria database"}, "ground_state": {"method": "r²SCAN", "program": "our DFT code", "energy_above_hull_meV_per_atom": 19, "magnetic_order": "none"}, "notes_on_the_results": {"notes": ["At a charge of +2, its 6 nearest Mg (at first 2.70 Å away) move about 0.25 Å outwards. At a charge of +1, with one unpaired electron and 47% of the atoms' spin on six Se and two Mg, its 6 nearest Mg (at first 2.70 Å away) move about 0.1 Å outwards. At a charge of 0, its 6 nearest Mg (at first 2.70 Å away) move about 0.15 Å inwards.", "These energies put the crystal 19 meV per atom above its competing phases of other formulas, which is within the functional's error, so it is taken as level with them, which narrows the chemical potentials' range or fixes them.", "At a charge of +1 the defect can capture a hole from the valence-band top, which frees 2.05 eV. The atoms then move, by 2.6 amu^½ Å in mass-weighted distance, and give 0.87 eV to phonons, so the emission peaks at 1.18 eV. Of that relaxation, 0.34 eV is the correction for the cell's size, mostly for the ions' polarisation beyond it. The motion and its forces are only those within the cell. By the forces that set off that motion, the phonons' mean energy is 31 meV, and so the Huang–Rhys factor is 28. That makes the band 0.39 eV wide at half its height in the cold, and 0.53 eV at 300 K. The two states' parabolas cross 0.40 eV up, which is the classical barrier to capture without light. Any error in HSE06's gap passes into these energies. Stiff modes rule the phonons' mean energy, so the Huang–Rhys factor is a lower bound. In our tests in GaN, this method's emission peaks were 0.15 to 0.9 eV too low.", "No run was made at a negative charge, since the search stops where PBEsol shows no level of the defect's own for more electrons, so such a state isn't ruled out.", "With the Fermi level less than 1.34 eV above the valence-band top its energy is below zero, so it would form until it had pushed the Fermi level back.", "The charge +1 is stable by only 0.11 eV, which is within this method's error, so it may not be stable at all. HSE06 often makes so wide a gap too narrow, by a few tenths of an eV or, in the widest, by over 2 eV, so levels may lie further from one edge or both than is given, and one just inside the true gap may be missed. The edges' error also passes into the formation energies of charged states, and of those with a shallow or localised carrier."]}, "run_times": {"this_property": ["Our DFT code, r²SCAN single point (4 atoms, 108 k-points): 4 s on 4 vCPUs (Intel Xeon).", "Our DFT code, HSE06 single point (4 atoms, 108 k-points): 10 s on 16 vCPUs (Intel Xeon).", "Our DFT code, r²SCAN single point with band energies (4 atoms, 256 k-points, bands at 4 k-points): 6 s on 4 vCPUs (Intel Xeon).", "Our DFT code, r²SCAN DFPT Γ-point phonons, permittivity and Born charges with their ground state (4 atoms, 108 k-points, further k-points of its own for the field's response): 18 s on 4 vCPUs (AMD EPYC).", "pydefect, finite-size charge corrections, 8 runs: 1 to 2 s each on 4 vCPUs (AMD EPYC), summing to 15 s.", "Its runs, timed or not, include those on the perfect crystal, and any on an element, but not those behind its hull of competing phases."]}}